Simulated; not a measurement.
{"subject": "Diffusion of S along the coincidence interface of Rh(111) with β-Si3N4(0001)", "series": ["Solutes and the host's own atoms diffusing along the coincidence interface of Rh(111) with β-Si3N4(0001), in which the moving element changes", "Diffusion of S along interfaces of Rh (fcc), in which the liner or cap changes"], "method": "Plane-wave PAW r²SCAN, at a cutoff of 510 eV, with no spin–orbit coupling, zero-point energy, tunnelling or entropy. The periodic cell has 293 sites and one defect, 13.4 Å from its images. Its size is fixed, as are the atoms at its second interface, 10.7 Å away through the Rh and 12.0 Å on the other side. The perfect crystal's cell has 108 sites, and meshes that are about as dense. A learned potential proposed the defect's forms and the hops between them, some of several atoms at once, from 4.4 Å into the Rh, where heights are negative, to 1.0 Å beyond the interface. The guest wasn't tried on the sites of the Si3N4 or inside that, where it may lie lower. An optimiser of ours then relaxed on r²SCAN's forces the forms that might be lowest, and the forms and saddles of the lowest routes, aiming at 0.03 eV/Å, on 2 k-points and with a Gaussian smearing of 0.25 eV. Those runs had no spin. It passed by those of the host's hops that the potential, corrected by the case's DFT results, put about 0.3 eV or more under their route's top. For some lesser hop it found only a path that stays under the route's top, and no saddle. Hops in which atoms pass from site to site in a ring round the cell were left out. Each relaxed hop was traced from end to end, in steps that move no atom by more than about 1 Å, so a short one may have no points but its ends and its top. No frequencies were calculated. Each energy is a single point on 19 k-points, with a search for lower electronic states, extrapolated from a smearing of 0.15 eV. There the program solves a few k-points and interpolates to the rest, and the search's trials take a coarser mesh. The other methods are such single points on r²SCAN's deciding structures, on 19 k-points, scaled to their own volume of Rh: PBEsol (480 eV, lengths × 0.9943) and RPBE (480 eV, lengths × 1.0142). Lengths, charges and moments are r²SCAN's. A route is a chain of hops that carries S on without end, at least partly along the named direction, and its migration barrier is its highest point over that defect's lowest form. A guest and its vacancy or extra atom travel together, within about half the cell's width, so routes on which they part are left out. Each activation energy counts from the lowest state in its own cell, so where the interface binds the mover it can have a higher one than the crystal and still carry more. An activation energy adds the cost of forming that defect from the lowest state of S in the same cell, with the host's atoms taken from or given to the perfect crystal.", "known_errors": "In random cases without a gap, a second search, twice as hard and on another potential, changed the easiest direction's value by 0.03 eV on average (2% of the mean value), and by over 0.1 eV in 4 of 32, and the other direction's by 0.02 eV on average (1% of the mean value), and by over 0.1 eV in 3 of 32. In tests, mostly of metals' grain boundaries, a new search in a cell of about twice the area changed the easiest direction's value by 0.15 eV on average (8% of the mean value), and by over 0.1 eV in 7 of 12, and the other direction's by 0.13 eV on average (6% of the mean value), and by over 0.1 eV in 3 of 11. One ordered boundary or interface at 0 K isn't a real one, which is more disordered and has many routes.", "lab_check": "This sort missed its lab check, of activation energies along wires' interfaces. Differences between liners or caps were off by 0.39 eV, or 128% of their measured size. Real liners and caps are often amorphous, and ours are crystals.", "clean_interface": {"method": "r²SCAN", "surface_cells_of_wire_and_partner": [25, 3], "angle_between_their_shortest_lattice_vectors_deg": 30.0, "wire_strain_percent": 0, "partner_principal_strains_percent": [2.0, 2.0], "wire_thickness_A": 10.7, "partner_thickness_A": 12.0, "wire_atoms_in_a_full_layer": 25, "wire_atoms_added_at_the_interface": 0, "wires_outer_layers": [{"atoms": 25, "spacing_from_the_partners_first_layer_A": 1.95}], "pairs_across_the_interface": {"Rh-N": {"shortest_A": 2.08, "within_2.56_A": {"pairs_per_nm2": 11.5, "mean_A": 2.2}}, "Rh-Si": {"shortest_A": 2.26, "within_3.04_A": {"pairs_per_nm2": 19.2, "mean_A": 2.67}}}, "work_of_separation_J_m2": 2.5, "work_of_parting_one_layer_within_the_wire_J_m2": 3.88, "found_by": "learned potentials' searches over translations and the number of the wire's atoms, with the lowest forms relaxed in r²SCAN. The orientation and termination were chosen, and the interface was kept sharp."}, "in_the_perfect_crystal": [{"defect": "S on a site", "searched": {"PET-MAD": {"starts": 5, "forms": 1}, "r²SCAN": {"forms": 1}}, "forms": [{"form": "A", "S": {"neighbours_A": {"Rh": [2.34, 2.34, 2.34, 2.34]}, "next_atom_beyond_those_A": 2.76, "Voronoi_volume_A3": 13.6, "from_the_nearest_Rh_site_A": 0.58, "Bader_charge_e": -0.33}, "over_the_lowest_form_eV": {"r²SCAN": 0.0}}], "lowest_form_over_the_lowest_state_of_S_here_eV": {"r²SCAN": 0.0, "PBEsol": 0.0, "RPBE": 0.0}}, {"defect": "S in place of Rh, with one Rh vacancy", "searched": {"PET-MAD": {"starts": 20, "forms": 13, "paths": 156}, "r²SCAN": {"forms": 2, "paths": 8, "further_tops_looked_at": 1}}, "forms": [{"form": "A", "S": {"neighbours_A": {"Rh": [2.31, 2.31, 2.32, 2.32]}, "next_atom_beyond_those_A": 2.85, "Voronoi_volume_A3": 15.9, "from_the_nearest_Rh_site_A": 0.9, "Bader_charge_e": -0.32}, "emptiest_Rh_site_before_it_was_emptied": {"neighbours_A": {"Rh": [2.69, 2.69, 2.69, 2.69, 2.69, 2.69, 2.69, 2.69, 2.69, 2.69, 2.69, 2.69]}, "next_atom_beyond_those_A": 3.8, "Voronoi_volume_A3": 13.7}, "nearest_atom_to_that_site_now_A": 1.79, "S_to_that_A": 1.79, "over_the_lowest_form_eV": {"r²SCAN": 0.0}}, {"form": "B", "S": {"neighbours_A": {"Rh": [2.29, 2.3, 2.43, 2.45]}, "next_atom_beyond_those_A": 2.74, "Voronoi_volume_A3": 14.9, "from_the_nearest_Rh_site_A": 0.53, "Bader_charge_e": -0.34}, "emptiest_Rh_site_before_it_was_emptied": {"neighbours_A": {"Rh": [2.69, 2.69, 2.69, 2.69, 2.69, 2.69, 2.69, 2.69, 2.69, 2.69, 2.69, 2.69]}, "next_atom_beyond_those_A": 3.8, "Voronoi_volume_A3": 13.7}, "nearest_atom_to_that_site_now_A": 2.56, "S_to_that_A": 2.56, "over_the_lowest_form_eV": {"r²SCAN": 0.26}}], "lowest_form_over_the_lowest_state_of_S_here_eV": {"r²SCAN": 1.12, "PBEsol": 1.4, "RPBE": 1.12}, "main_hops": [{"hop": 1, "between_forms": ["B", "A"], "atoms_that_move_A": [["S", 1.69]], "S_at_the_top": {"neighbours_A": {"Rh": [2.27, 2.32, 2.45, 2.57, 2.66, 2.82, 2.86]}, "next_atom_beyond_those_A": 2.94, "Voronoi_volume_A3": 15.0, "Bader_charge_e": -0.35}, "top_over_its_two_ends_eV": {"r²SCAN": [0.0, 0.26]}, "top_over_the_lowest_form_eV": {"r²SCAN": 0.26}}, {"hop": 2, "between_forms": ["B", "A"], "atoms_that_move_A": [["Rh", 2.6]], "Rh_at_the_top": {"neighbours_A": {"S": [2.23], "Rh": [2.47, 2.56, 2.64, 2.64, 2.84]}, "next_atom_beyond_those_A": 3.09, "Voronoi_volume_A3": 17.2, "Bader_charge_e": 0.13}, "top_over_its_two_ends_eV": {"r²SCAN": [0.79, 1.05]}, "top_over_the_lowest_form_eV": {"r²SCAN": 1.05}}], "lowest_route_in_any_direction": {"hops_in_a_repeat": 6, "repeat_A": 2.69, "highest_hop": 2, "migration_barrier_eV": {"r²SCAN": 1.05, "PBEsol": 1.11, "RPBE": 0.96}}}, {"defect": "S as an interstitial, or on a site beside an interstitial Rh atom", "searched": {"PET-MAD": {"starts": 45, "forms": 3, "paths": 24}, "r²SCAN": {"forms": 2, "paths": 1}}, "forms": [{"form": "A", "S": {"neighbours_A": {"Rh": [2.13, 2.13, 2.13, 2.13, 2.13, 2.13]}, "next_atom_beyond_those_A": 3.34, "Voronoi_volume_A3": 9.7, "from_the_nearest_Rh_site_A": 1.9, "Bader_charge_e": -0.2}, "over_the_lowest_form_eV": {"r²SCAN": 0.0}}, {"form": "B", "S": {"neighbours_A": {"Rh": [2.04, 2.04, 2.04, 2.04]}, "next_atom_beyond_those_A": 3.17, "Voronoi_volume_A3": 11.7, "from_the_nearest_Rh_site_A": 1.64, "Bader_charge_e": -0.05}, "over_the_lowest_form_eV": {"r²SCAN": 1.39}}], "lowest_form_over_the_lowest_state_of_S_here_eV": {"r²SCAN": 0.86, "PBEsol": 1.03, "RPBE": 0.73}, "main_hops": [{"hop": 1, "between_forms": ["B", "A"], "atoms_that_move_A": [["S", 1.64]], "S_at_the_top": {"neighbours_A": {"Rh": [2.01, 2.01, 2.02, 2.27]}, "next_atom_beyond_those_A": 2.66, "Voronoi_volume_A3": 10.9, "Bader_charge_e": -0.14}, "top_over_its_two_ends_eV": {"r²SCAN": [0.48, 1.87]}, "top_over_the_lowest_form_eV": {"r²SCAN": 1.87}}], "lowest_route_in_any_direction": {"hops_in_a_repeat": 2, "repeat_A": 2.69, "highest_hop": 1, "migration_barrier_eV": {"r²SCAN": 1.87, "PBEsol": 1.97, "RPBE": 1.74}}}], "at_the_interface": [{"defect": "S on a site", "searched": {"PET-MAD": {"starts": 34, "forms": 18}, "r²SCAN": {"forms": 1}}, "forms": [{"form": "A", "S": {"height_A": -1.34, "neighbours_A": {"Rh": [2.37, 2.37, 2.38, 2.43, 2.43, 2.44]}, "next_atom_beyond_those_A": 2.94, "Voronoi_volume_A3": 13.9, "from_the_nearest_Rh_site_A": 0.28, "Bader_charge_e": -0.36}, "over_the_lowest_form_eV": {"r²SCAN": 0.0}}], "lowest_form_over_the_lowest_state_of_S_here_eV": {"r²SCAN": 0.0, "PBEsol": 0.0, "RPBE": 0.0}}, {"defect": "S in place of Rh, with one Rh vacancy", "searched": {"PET-MAD": {"starts": 292, "forms": 331, "paths": 599}, "r²SCAN": {"forms": 28, "paths": 16, "further_tops_looked_at": 13}}, "forms": [{"form": "A", "S": {"height_A": -1.29, "neighbours_A": {"Rh": [2.32, 2.39, 2.42, 2.43, 2.62, 2.64, 2.82]}, "next_atom_beyond_those_A": 3.16, "Voronoi_volume_A3": 15.6, "from_the_nearest_Rh_site_A": 0.38, "Bader_charge_e": -0.37}, "emptiest_Rh_site_before_it_was_emptied": {"height_A": -0.85, "neighbours_A": {"N": [2.32, 2.78], "Si": [2.41, 2.8], "Rh": [2.55, 2.63, 2.66, 2.68, 2.71, 2.77, 2.85, 2.88, 2.94]}, "next_atom_beyond_those_A": 3.52, "Voronoi_volume_A3": 13.5}, "nearest_atom_to_that_site_now_A": 2.32, "S_to_that_A": 2.32, "over_the_lowest_form_eV": {"r²SCAN": 0.0}}, {"form": "B", "S": {"height_A": -1.1, "neighbours_A": {"Rh": [2.21, 2.24, 2.27, 2.38]}, "next_atom_beyond_those_A": 3.05, "Voronoi_volume_A3": 16.9, "from_the_nearest_Rh_site_A": 0.97, "Bader_charge_e": -0.29}, "emptiest_Rh_site_before_it_was_emptied": {"height_A": -1.03, "neighbours_A": {"Rh": [2.61, 2.64, 2.66, 2.66, 2.69, 2.69, 2.69, 2.71, 2.72], "Si": [2.94], "N": [3.04, 3.05]}, "next_atom_beyond_those_A": 3.53, "Voronoi_volume_A3": 15.2}, "nearest_atom_to_that_site_now_A": 1.91, "S_to_that_A": 1.91, "over_the_lowest_form_eV": {"r²SCAN": 0.03}}, {"form": "C", "S": {"height_A": -1.34, "neighbours_A": {"Rh": [2.34, 2.34, 2.34, 2.39, 2.45, 2.47]}, "next_atom_beyond_those_A": 2.96, "Voronoi_volume_A3": 13.9, "from_the_nearest_Rh_site_A": 0.29, "Bader_charge_e": -0.34}, "emptiest_Rh_site_before_it_was_emptied": {"height_A": -1.0, "neighbours_A": {"N": [2.08], "Si": [2.4], "Rh": [2.61, 2.62, 2.64, 2.64, 2.66, 2.71, 2.72, 2.73, 2.85]}, "next_atom_beyond_those_A": 3.29, "Voronoi_volume_A3": 12.8}, "nearest_atom_to_that_site_now_A": 1.89, "S_to_that_A": 4.75, "over_the_lowest_form_eV": {"r²SCAN": 0.07}}, {"form": "D", "S": {"height_A": -1.34, "neighbours_A": {"Rh": [2.33, 2.39, 2.4, 2.41, 2.41, 2.49]}, "next_atom_beyond_those_A": 2.9, "Voronoi_volume_A3": 13.9, "from_the_nearest_Rh_site_A": 0.3, "Bader_charge_e": -0.34}, "emptiest_Rh_site_before_it_was_emptied": {"height_A": -1.06, "neighbours_A": {"N": [2.18], "Si": [2.34]}, "next_atom_beyond_those_A": 2.64, "Voronoi_volume_A3": 13.1}, "nearest_atom_to_that_site_now_A": 2.13, "S_to_that_A": 5.13, "over_the_lowest_form_eV": {"r²SCAN": 0.32}}, {"form": "E", "S": {"height_A": -1.47, "neighbours_A": {"Rh": [2.24, 2.28, 2.35, 2.42, 2.54, 2.61]}, "next_atom_beyond_those_A": 2.97, "Voronoi_volume_A3": 13.7, "from_the_nearest_Rh_site_A": 0.65, "Bader_charge_e": -0.32}, "emptiest_Rh_site_before_it_was_emptied": {"height_A": -1.06, "neighbours_A": {"N": [2.18], "Si": [2.34]}, "next_atom_beyond_those_A": 2.64, "Voronoi_volume_A3": 13.1}, "nearest_atom_to_that_site_now_A": 2.1, "S_to_that_A": 2.86, "over_the_lowest_form_eV": {"r²SCAN": 0.92}}, {"form": "F", "S": {"height_A": -1.42, "neighbours_A": {"Rh": [2.2, 2.25, 2.34, 2.37, 2.43]}, "next_atom_beyond_those_A": 2.84, "Voronoi_volume_A3": 13.2, "from_the_nearest_Rh_site_A": 0.65, "Bader_charge_e": -0.32}, "emptiest_Rh_site_before_it_was_emptied": {"height_A": -1.0, "neighbours_A": {"N": [2.08], "Si": [2.4], "Rh": [2.61, 2.62, 2.64, 2.64, 2.66, 2.71, 2.72, 2.73, 2.85]}, "next_atom_beyond_those_A": 3.29, "Voronoi_volume_A3": 12.8}, "nearest_atom_to_that_site_now_A": 1.97, "S_to_that_A": 2.72, "over_the_lowest_form_eV": {"r²SCAN": 0.98}}, {"form": "G", "S": {"height_A": -1.79, "neighbours_A": {"Rh": [2.1, 2.15, 2.18, 2.21, 2.22]}, "next_atom_beyond_those_A": 3.0, "Voronoi_volume_A3": 13.1, "from_the_nearest_Rh_site_A": 1.64, "Bader_charge_e": -0.22}, "emptiest_Rh_site_before_it_was_emptied": {"height_A": -1.06, "neighbours_A": {"N": [2.18], "Si": [2.34]}, "next_atom_beyond_those_A": 2.64, "Voronoi_volume_A3": 13.1}, "nearest_atom_to_that_site_now_A": 2.06, "S_to_that_A": 4.0, "host_atoms_well_off_their_sites": 1, "over_the_lowest_form_eV": {"r²SCAN": 1.09}}], "lowest_form_over_the_lowest_state_of_S_here_eV": {"r²SCAN": 0.72, "PBEsol": 0.89, "RPBE": 0.61}, "main_hops": [{"hop": 1, "between_forms": ["G", "D"], "atoms_that_move_A": [["Rh", 1.99], ["S", 1.45]], "S_at_the_top": {"height_A": -1.8, "neighbours_A": {"Rh": [2.05, 2.11, 2.13, 2.4, 2.46, 2.54]}, "next_atom_beyond_those_A": 2.95, "Voronoi_volume_A3": 12.3, "Bader_charge_e": -0.25}, "top_over_its_two_ends_eV": {"r²SCAN": [0.73, 1.51]}, "top_over_the_lowest_form_eV": {"r²SCAN": 1.82}}, {"hop": 2, "between_forms": ["E", "F"], "atoms_that_move_A": [["Rh", 2.51]], "Rh_at_the_top": {"height_A": -1.2, "neighbours_A": {"Si": [2.32], "S": [2.37], "N": [2.46, 2.59], "Rh": [2.54, 2.57, 2.59, 2.76, 2.77, 2.77]}, "next_atom_beyond_those_A": 3.08, "Voronoi_volume_A3": 13.8, "Bader_charge_e": 0.03}, "top_over_its_two_ends_eV": {"r²SCAN": [0.95, 0.89]}, "top_over_the_lowest_form_eV": {"r²SCAN": 1.87}}], "lowest_route_along_[-101]": {"hops_in_a_repeat": 36, "repeat_A": {"[-101]": 6.72, "[1-21]": 11.64}, "highest_hop": 2, "migration_barrier_eV": {"r²SCAN": 1.87, "PBEsol": 1.88, "RPBE": 1.78}}, "lowest_route_along_[1-21]": {"hops_in_a_repeat": 36, "repeat_A": {"[-101]": 6.72, "[1-21]": 11.64}, "highest_hop": 2, "migration_barrier_eV": {"r²SCAN": 1.87, "PBEsol": 1.88, "RPBE": 1.78}}}, {"defect": "S as an interstitial, or on a site beside an interstitial Rh atom", "searched": {"PET-MAD": {"starts": 293, "forms": 107, "paths": 184}, "r²SCAN": {"forms": 11, "paths": 7, "further_tops_looked_at": 5}}, "forms": [{"form": "A", "S": {"height_A": -1.35, "neighbours_A": {"Rh": [2.39, 2.41, 2.41, 2.42, 2.43, 2.47]}, "next_atom_beyond_those_A": 2.85, "Voronoi_volume_A3": 14.0, "from_the_nearest_Rh_site_A": 0.29, "Bader_charge_e": -0.37}, "Rh_atom_farthest_off_a_site": {"height_A": 1.0, "neighbours_A": {"N": [2.03, 2.16, 2.19]}, "next_atom_beyond_those_A": 2.42, "Voronoi_volume_A3": 14.0, "from_the_nearest_Rh_site_A": 2.42}, "S_to_that_A": 5.0, "host_atoms_well_off_their_sites": 2, "over_the_lowest_form_eV": {"r²SCAN": 0.0}}, {"form": "B", "S": {"height_A": -1.61, "neighbours_A": {"Rh": [2.1, 2.16, 2.25, 2.26, 2.29]}, "next_atom_beyond_those_A": 2.67, "Voronoi_volume_A3": 11.6, "from_the_nearest_Rh_site_A": 0.95, "Bader_charge_e": -0.28}, "Rh_atom_farthest_off_a_site": {"height_A": 0.13, "neighbours_A": {"N": [2.04, 2.26], "S": [2.1]}, "next_atom_beyond_those_A": 2.52, "Voronoi_volume_A3": 13.0, "from_the_nearest_Rh_site_A": 1.2}, "S_to_that_A": 2.1, "host_atoms_well_off_their_sites": 1, "over_the_lowest_form_eV": {"r²SCAN": 0.82}}, {"form": "C", "S": {"height_A": -1.93, "neighbours_A": {"Rh": [2.14, 2.14, 2.14, 2.19, 2.2, 2.2]}, "next_atom_beyond_those_A": 3.15, "Voronoi_volume_A3": 10.1, "from_the_nearest_Rh_site_A": 1.86, "Bader_charge_e": -0.32}, "over_the_lowest_form_eV": {"r²SCAN": 1.12}}], "lowest_form_over_the_lowest_state_of_S_here_eV": {"r²SCAN": 0.7, "PBEsol": 0.66, "RPBE": 0.71}, "main_hops": [{"hop": 1, "between_forms": ["B", "C"], "atoms_that_move_A": [["S", 2.04], ["Rh", 1.21]], "S_at_the_top": {"height_A": -1.84, "neighbours_A": {"Rh": [2.07, 2.13, 2.15]}, "next_atom_beyond_those_A": 2.39, "Voronoi_volume_A3": 11.3, "Bader_charge_e": -0.32}, "top_over_its_two_ends_eV": {"r²SCAN": [0.8, 0.5]}, "top_over_the_lowest_form_eV": {"r²SCAN": 1.62}}], "lowest_route_along_[-101]": {"hops_in_a_repeat": 12, "repeat_A": {"[-101]": 13.44, "[1-21]": 0.0}, "highest_hop": 1, "migration_barrier_eV": {"r²SCAN": 1.62, "PBEsol": 1.77, "RPBE": 1.36}}, "lowest_route_along_[1-21]": {"hops_in_a_repeat": 12, "repeat_A": {"[-101]": 6.72, "[1-21]": 11.64}, "highest_hop": 1, "migration_barrier_eV": {"r²SCAN": 1.62, "PBEsol": 1.77, "RPBE": 1.36}}}], "result": {"in the perfect crystal": {"carried_in_r²SCAN_by": "S in place of Rh, with one Rh vacancy", "activation_energy_eV": {"r²SCAN": 2.17, "PBEsol": 2.51, "RPBE": 2.08}}, "along [-101]": {"carried_in_r²SCAN_by": "S as an interstitial, or on a site beside an interstitial Rh atom", "activation_energy_eV": {"r²SCAN": 2.32, "PBEsol": 2.43, "RPBE": 2.06}}, "along [1-21]": {"carried_in_r²SCAN_by": "S as an interstitial, or on a site beside an interstitial Rh atom", "activation_energy_eV": {"r²SCAN": 2.32, "PBEsol": 2.43, "RPBE": 2.06}}, "segregation_energy_eV_negative_if_bound": {"r²SCAN": -2.07, "PBEsol": -2.11, "RPBE": -1.86}, "easiest_top_over_the_lowest_state_in_the_perfect_crystal_eV": {"r²SCAN": 0.25, "PBEsol": 0.32, "RPBE": 0.2}, "easiest_direction_less_the_perfect_crystal_eV": {"r²SCAN": 0.15, "PBEsol": -0.08, "RPBE": -0.01}, "agreement": "The methods disagree on the sign. In PBEsol the activation energy is lower along the interface. In r²SCAN the activation energy is higher along the interface. In RPBE the difference is within 0.05 eV of zero. They span 0.23 eV, or 153% of the largest.", "with_the_segregation_energy_counted": {"about": "That difference plus the segregation energy is the change in the activation energy of the flux of S, while it's dilute and in equilibrium with the perfect crystal. A strongly bound one soon fills its sites, and then gains less.", "easiest_direction_less_the_perfect_crystal_eV": {"r²SCAN": -1.92, "PBEsol": -2.19, "RPBE": -1.87}, "agreement": "The methods agree on the sign. In r²SCAN, PBEsol and RPBE that flux has a lower activation energy along the interface. They span 0.32 eV, or 15% of the largest."}, "log10_rates": {"about": "The common logarithm of (kT/h) exp(−E/kT), per second, with that activation energy as E. The prefactor is assumed, and entropies and correlation are left out, so it may be off by a few powers of ten.", "at_100_C": {"easiest direction": {"r²SCAN": -18.4, "PBEsol": -19.9, "RPBE": -14.9, "spread": 5.0}, "perfect crystal": {"r²SCAN": -16.4, "PBEsol": -21.0, "RPBE": -15.2, "spread": 5.8}}, "at_400_C": {"easiest direction": {"r²SCAN": -4.2, "PBEsol": -5.0, "RPBE": -2.3, "spread": 2.7}, "perfect crystal": {"r²SCAN": -3.1, "PBEsol": -5.6, "RPBE": -2.4, "spread": 3.2}}}}, "structures": {"of": "S as an interstitial, or on a site beside an interstitial Rh atom, at the interface, relaxed in r²SCAN", "cell_A": [[13.4368, 0.0, 0.0], [-6.7184, 11.6366, 0.0], [0.0, 0.0, 22.7301]], "interface_at_z_A": 11.37, "symbols": "Si Si Si N N N N Si Si Si N N N N Si Si Si N N N N Si Si Si N N N N Si Si Si N N N N Si Si Si N N N N Rh Rh Rh Rh Rh Rh Rh Rh Rh Rh Rh Rh Rh Rh Rh Rh Rh Rh Rh Rh Rh Rh Rh Rh Rh Si Si Si N N N N Si Si Si N N N N Si Si Si N N N N Si Si Si N N N N Si Si Si N N N N Si Si Si N N N N Si Si Si N N N N Si Si Si N N N N Si Si Si N N N N Si Si Si N N N N Si Si Si N N N N Si Si Si N N N N Si Si Si N N N N Si Si Si N N N N Si Si Si N N N N Si Si Si N N N N Si Si Si N N N N Si Si Si N N N N Rh Rh Rh Rh Rh Rh Rh Rh Rh Rh Rh Rh Rh Rh Rh Rh Rh Rh Rh Rh Rh Rh Rh Rh Rh Rh Rh Rh Rh Rh Rh Rh Rh Rh Rh Rh Rh Rh Rh Rh Rh Rh Rh Rh Rh Rh Rh Rh Rh Rh Rh Rh Rh Rh Rh Rh Rh Rh Rh Rh Rh Rh Rh Rh Rh Rh Rh Rh Rh Rh Rh Rh Rh Rh Rh Rh Rh Rh Rh Rh Rh Rh Rh Rh Rh Rh Rh Rh Rh Rh Rh Rh Rh Rh Rh Rh Rh Rh Rh Rh S", "lowest_form_A": [[5.54, 6.32, 21.01], [5.15, 9.35, 21.0], [2.75, 7.55, 20.96], [4.5, 7.74, 21.07], [11.21, 1.06, 20.9], [6.91, 1.42, 20.9], [2.03, 9.16, 20.9], [-1.2, 10.26, 21.0], [5.16, 1.6, 20.96], [-4.02, 11.43, 21.01], [-2.27, 11.63, 21.07], [4.49, 4.95, 20.89], [0.19, 5.29, 20.89], [2.04, 1.4, 20.89], [-1.2, 2.49, 20.96], [-1.53, 5.52, 21.01], [9.48, 3.67, 21.0], [-2.23, 3.91, 21.07], [-2.25, 8.87, 20.9], [6.88, 9.14, 20.9], [8.8, 5.27, 20.9], [7.87, 1.4, 22.33], [1.57, 10.0, 22.33], [10.71, 0.25, 22.33], [8.96, 0.0, 22.29], [2.17, 6.68, 22.28], [6.59, 6.1, 22.42], [4.6, 10.22, 22.42], [1.18, 5.32, 22.3], [1.52, 2.25, 22.3], [4.01, 4.08, 22.3], [2.24, 3.88, 22.2], [-4.73, 10.64, 22.42], [-0.17, 10.3, 22.42], [4.7, 2.54, 22.28], [7.78, 9.15, 22.37], [8.34, 6.04, 22.37], [-2.68, 8.09, 22.37], [-4.48, 7.76, 22.28], [9.01, 2.75, 22.42], [-0.16, 2.42, 22.28], [-1.86, 6.54, 22.42], [-5.71, 11.63, 1.37], [-0.47, 2.35, 1.54], [-1.8, 4.59, 1.66], [-3.11, 6.84, 1.65], [-4.36, 9.4, 1.65], [3.65, 0.03, 1.66], [2.27, 2.32, 1.72], [0.87, 4.64, 1.72], [-0.51, 6.89, 1.37], [-1.77, 9.26, 1.48], [-0.43, 11.61, 1.4], [4.92, 2.31, 1.54], [3.58, 4.69, 1.72], [2.26, 6.99, 1.54], [0.9, 9.22, 1.62], [8.96, 0.0, 1.68], [7.53, 2.38, 1.62], [6.22, 4.76, 1.37], [4.87, 7.02, 1.66], [3.6, 9.34, 1.4], [11.73, 0.05, 1.62], [10.27, 2.33, 1.4], [8.9, 4.66, 1.48], [7.47, 7.04, 1.65], [6.3, 9.36, 1.48], [5.58, 6.32, 12.3], [5.3, 9.48, 12.31], [2.84, 7.48, 12.36], [4.61, 7.81, 12.38], [11.24, 1.22, 12.4], [6.75, 1.38, 12.4], [2.19, 9.05, 12.39], [-0.98, 9.93, 12.26], [5.03, 1.5, 12.36], [-3.52, 10.4, 12.31], [-2.09, 11.39, 12.36], [4.47, 4.97, 12.27], [0.17, 5.28, 12.27], [1.88, 1.45, 12.17], [-1.17, 2.59, 12.34], [-1.56, 5.57, 12.3], [9.35, 3.63, 12.3], [11.1, 3.96, 12.38], [-2.5, 8.94, 12.47], [7.01, 9.21, 12.43], [8.62, 5.2, 12.26], [7.87, 1.37, 13.67], [1.62, 9.98, 13.69], [10.7, 0.24, 13.67], [8.96, -0.02, 13.62], [2.26, 6.65, 13.78], [6.5, 6.3, 13.78], [4.75, 10.29, 13.75], [1.21, 5.27, 13.68], [1.53, 2.3, 13.67], [3.96, 4.05, 13.67], [2.24, 3.87, 13.62], [-4.45, 10.41, 13.84], [-0.14, 10.03, 13.76], [4.6, 2.42, 13.77], [7.9, 8.98, 13.86], [8.2, 6.05, 13.71], [-2.8, 7.89, 13.8], [-4.5, 7.62, 13.75], [8.9, 2.8, 13.75], [-0.19, 2.52, 13.78], [-1.99, 6.37, 13.77], [5.5, 6.31, 15.19], [5.16, 9.36, 15.19], [2.73, 7.55, 15.19], [4.47, 7.74, 15.16], [11.19, 1.03, 15.17], [6.93, 1.4, 15.17], [2.06, 9.16, 15.19], [-1.18, 10.16, 15.17], [5.19, 1.58, 15.18], [-3.97, 11.42, 15.2], [4.5, -0.04, 15.13], [4.49, 4.88, 15.15], [0.23, 5.3, 15.15], [1.99, 1.37, 15.12], [-1.21, 2.45, 15.19], [-1.52, 5.47, 15.19], [9.44, 3.65, 15.18], [11.19, 3.87, 15.16], [-2.25, 8.76, 15.21], [6.91, 9.14, 15.25], [8.7, 5.24, 15.17], [7.92, 1.4, 16.6], [1.54, 10.01, 16.6], [10.7, 0.18, 16.6], [8.96, -0.02, 16.59], [2.23, 6.71, 16.63], [6.49, 6.3, 16.63], [4.71, 10.22, 16.63], [1.2, 5.28, 16.6], [1.52, 2.24, 16.58], [3.99, 4.04, 16.59], [2.24, 3.85, 16.58], [-4.49, 10.6, 16.64], [-0.22, 10.17, 16.62], [4.71, 2.44, 16.62], [7.92, 9.16, 16.66], [8.24, 6.12, 16.61], [-2.74, 7.92, 16.65], [-4.49, 7.74, 16.63], [8.95, 2.82, 16.63], [-0.22, 2.43, 16.62], [-2.01, 6.32, 16.64], [5.52, 6.32, 18.08], [5.18, 9.36, 18.08], [2.73, 7.56, 18.07], [4.48, 7.75, 18.09], [11.21, 1.02, 18.05], [6.94, 1.43, 18.05], [2.0, 9.16, 18.05], [-1.2, 10.21, 18.08], [5.19, 1.6, 18.06], [-3.99, 11.43, 18.09], [4.48, -0.01, 18.08], [4.5, 4.89, 18.04], [0.22, 5.31, 18.04], [2.0, 1.4, 18.04], [-1.2, 2.45, 18.06], [-1.53, 5.48, 18.09], [9.45, 3.67, 18.08], [-2.24, 3.87, 18.09], [-2.22, 8.78, 18.07], [6.93, 9.19, 18.08], [8.72, 5.27, 18.05], [7.92, 1.42, 19.48], [1.52, 10.03, 19.48], [10.7, 0.18, 19.48], [8.96, -0.0, 19.51], [2.24, 6.72, 19.5], [6.51, 6.31, 19.53], [4.69, 10.21, 19.53], [1.2, 5.3, 19.48], [1.52, 2.26, 19.47], [3.99, 4.06, 19.48], [2.24, 3.87, 19.49], [-4.5, 10.59, 19.54], [-0.22, 10.22, 19.52], [4.71, 2.45, 19.49], [7.91, 9.17, 19.51], [8.26, 6.14, 19.49], [-2.73, 7.95, 19.51], [-4.48, 7.75, 19.52], [8.96, 2.84, 19.53], [-0.22, 2.45, 19.49], [-2.01, 6.35, 19.53], [-4.48, 10.89, 3.78], [0.88, 1.55, 3.76], [-0.47, 3.85, 3.82], [-1.78, 6.2, 3.79], [-3.1, 8.53, 3.75], [-1.77, 10.88, 3.79], [3.63, 1.56, 3.82], [2.24, 3.88, 3.88], [0.88, 6.23, 3.75], [-0.45, 8.53, 3.8], [0.88, 10.87, 3.78], [6.29, 1.54, 3.69], [4.94, 3.88, 3.76], [3.56, 6.25, 3.82], [2.25, 8.57, 3.69], [3.59, 10.87, 3.79], [8.96, 1.58, 3.79], [7.6, 3.9, 3.81], [6.25, 6.2, 3.79], [4.91, 8.55, 3.79], [6.28, 10.88, 3.8], [11.62, 1.56, 3.68], [10.3, 3.87, 3.8], [8.93, 6.19, 3.75], [7.61, 8.58, 3.75], [-3.14, 10.1, 5.95], [2.23, 0.8, 5.94], [0.87, 3.12, 6.01], [-0.44, 5.46, 5.92], [-1.79, 7.78, 5.96], [-0.46, 10.11, 5.96], [4.95, 0.81, 5.98], [3.59, 3.1, 6.01], [2.26, 5.46, 6.01], [0.9, 7.78, 5.96], [2.23, 10.1, 5.94], [7.62, 0.81, 5.94], [6.28, 3.11, 5.99], [4.93, 5.43, 5.94], [3.56, 7.78, 5.98], [4.93, 10.09, 5.97], [10.3, 0.79, 5.93], [8.96, 3.14, 5.99], [7.61, 5.45, 5.97], [6.27, 7.78, 5.95], [-5.82, 10.1, 5.96], [12.97, 0.8, 5.96], [11.64, 3.1, 5.99], [10.29, 5.45, 5.95], [-4.48, 7.78, 5.89], [-1.81, 9.37, 8.14], [3.54, 0.04, 8.09], [2.22, 2.33, 8.19], [0.88, 4.71, 8.16], [-0.43, 7.04, 8.13], [0.88, 9.36, 8.12], [6.28, 0.07, 8.14], [4.93, 2.36, 8.28], [3.6, 4.67, 8.17], [2.22, 7.0, 8.28], [3.55, 9.31, 8.15], [8.96, 0.04, 8.11], [7.65, 2.41, 8.2], [6.28, 4.65, 8.14], [4.92, 6.96, 8.09], [6.25, 9.28, 8.15], [4.92, 11.62, 8.12], [10.32, 2.34, 8.15], [9.0, 4.7, 8.18], [7.66, 7.04, 8.13], [-4.49, 9.31, 8.15], [0.86, 0.02, 8.09], [-0.45, 2.36, 8.27], [-1.75, 4.71, 8.08], [-3.17, 7.04, 8.13], [-0.46, 8.66, 10.34], [-1.85, 11.1, 10.26], [3.4, 1.8, 10.63], [-5.77, 11.3, 12.36], [0.75, 6.39, 10.58], [2.12, 8.65, 10.36], [0.88, 10.94, 10.3], [6.41, 1.64, 10.38], [5.08, 3.94, 10.52], [3.35, 5.96, 10.57], [4.78, 8.37, 10.3], [3.54, 10.85, 10.3], [9.0, 1.61, 10.34], [7.71, 3.95, 10.49], [6.35, 6.22, 10.18], [7.56, 8.54, 10.48], [6.16, 10.8, 10.3], [11.58, 1.41, 10.35], [10.57, 3.87, 10.28], [9.0, 6.23, 10.46], [-3.14, 8.54, 10.41], [-4.48, 10.84, 10.21], [0.78, 1.43, 10.5], [-0.08, 3.88, 10.56], [-1.81, 6.33, 10.19], [2.27, 3.87, 10.02]], "top_of_the_easiest_route_A": [[5.54, 6.32, 21.01], [5.15, 9.35, 21.0], [2.75, 7.55, 20.96], [4.5, 7.74, 21.07], [11.21, 1.06, 20.9], [6.91, 1.42, 20.9], [2.03, 9.16, 20.9], [-1.2, 10.26, 21.0], [5.16, 1.6, 20.96], [-4.02, 11.43, 21.01], [-2.27, 11.63, 21.07], [4.49, 4.95, 20.89], [0.19, 5.29, 20.89], [2.04, 1.4, 20.89], [-1.2, 2.49, 20.96], [-1.53, 5.52, 21.01], [9.48, 3.67, 21.0], [-2.23, 3.91, 21.07], [-2.25, 8.87, 20.9], [6.88, 9.14, 20.9], [8.8, 5.27, 20.9], [7.87, 1.4, 22.33], [1.57, 10.0, 22.33], [10.71, 0.25, 22.33], [8.96, 0.0, 22.29], [2.17, 6.68, 22.28], [6.59, 6.1, 22.42], [4.6, 10.22, 22.42], [1.18, 5.32, 22.3], [1.52, 2.25, 22.3], [4.01, 4.08, 22.3], [2.24, 3.88, 22.2], [-4.73, 10.64, 22.42], [-0.17, 10.3, 22.42], [4.7, 2.54, 22.28], [7.78, 9.15, 22.37], [8.34, 6.04, 22.37], [-2.68, 8.09, 22.37], [-4.48, 7.76, 22.28], [9.01, 2.75, 22.42], [-0.16, 2.42, 22.28], [-1.86, 6.54, 22.42], [-5.71, 11.63, 1.37], [-0.47, 2.35, 1.54], [-1.8, 4.59, 1.66], [-3.11, 6.84, 1.65], [-4.36, 9.4, 1.65], [3.65, 0.03, 1.66], [2.27, 2.32, 1.72], [0.87, 4.64, 1.72], [-0.51, 6.89, 1.37], [-1.77, 9.26, 1.48], [-0.43, 11.61, 1.4], [4.92, 2.31, 1.54], [3.58, 4.69, 1.72], [2.26, 6.99, 1.54], [0.9, 9.22, 1.62], [8.96, 0.0, 1.68], [7.53, 2.38, 1.62], [6.22, 4.76, 1.37], [4.87, 7.02, 1.66], [3.6, 9.34, 1.4], [11.73, 0.05, 1.62], [10.27, 2.33, 1.4], [8.9, 4.66, 1.48], [7.47, 7.04, 1.65], [6.3, 9.36, 1.48], [5.58, 6.32, 12.34], [5.28, 9.45, 12.34], [2.8, 7.46, 12.37], [4.57, 7.8, 12.38], [11.23, 1.19, 12.39], [6.78, 1.32, 12.42], [2.1, 9.0, 12.39], [-1.15, 10.06, 12.34], [5.09, 1.52, 12.39], [-4.02, 11.32, 12.33], [-2.24, 11.48, 12.39], [4.49, 4.96, 12.31], [0.14, 5.25, 12.28], [2.09, 1.32, 12.3], [-1.16, 2.54, 12.37], [-1.6, 5.53, 12.32], [9.36, 3.45, 12.37], [11.09, 3.9, 12.4], [-2.24, 8.74, 12.38], [6.96, 9.2, 12.36], [8.46, 4.92, 12.49], [7.87, 1.3, 13.72], [1.56, 9.95, 13.68], [10.69, 0.21, 13.68], [8.96, -0.07, 13.62], [2.25, 6.61, 13.78], [6.46, 6.3, 13.83], [4.73, 10.26, 13.76], [1.19, 5.23, 13.68], [1.56, 2.24, 13.69], [3.96, 4.06, 13.69], [2.24, 3.84, 13.6], [-4.48, 10.49, 13.8], [-0.18, 10.12, 13.76], [4.64, 2.44, 13.79], [7.93, 9.09, 13.74], [8.13, 5.96, 13.83], [-2.73, 7.86, 13.75], [-4.5, 7.58, 13.63], [8.94, 2.67, 13.84], [-0.17, 2.47, 13.78], [-2.01, 6.3, 13.81], [5.47, 6.31, 15.23], [5.19, 9.34, 15.18], [2.71, 7.53, 15.19], [4.45, 7.74, 15.17], [11.2, 1.0, 15.17], [6.92, 1.36, 15.2], [2.0, 9.13, 15.18], [-1.2, 10.17, 15.18], [5.18, 1.57, 15.2], [-3.99, 11.4, 15.2], [4.48, -0.04, 15.16], [4.46, 4.88, 15.18], [0.23, 5.26, 15.16], [2.0, 1.37, 15.16], [-1.2, 2.41, 15.19], [-1.52, 5.43, 15.22], [9.45, 3.59, 15.23], [11.2, 3.82, 15.18], [-2.25, 8.74, 15.19], [6.94, 9.13, 15.18], [8.69, 5.19, 15.26], [7.91, 1.37, 16.62], [1.52, 9.99, 16.6], [10.7, 0.16, 16.6], [8.96, -0.04, 16.6], [2.22, 6.69, 16.63], [6.48, 6.3, 16.66], [4.72, 10.2, 16.63], [1.2, 5.26, 16.61], [1.53, 2.23, 16.6], [3.98, 4.03, 16.61], [2.23, 3.84, 16.59], [-4.5, 10.57, 16.65], [-0.23, 10.16, 16.63], [4.71, 2.43, 16.63], [7.92, 9.14, 16.63], [8.23, 6.1, 16.65], [-2.73, 7.91, 16.63], [-4.49, 7.71, 16.6], [8.95, 2.79, 16.68], [-0.22, 2.41, 16.63], [-2.01, 6.3, 16.65], [5.51, 6.32, 18.1], [5.18, 9.35, 18.08], [2.72, 7.55, 18.07], [4.47, 7.74, 18.1], [11.21, 1.0, 18.05], [6.94, 1.41, 18.07], [2.0, 9.15, 18.05], [-1.2, 10.2, 18.08], [5.18, 1.58, 18.08], [-3.99, 11.42, 18.09], [4.47, -0.02, 18.09], [4.49, 4.89, 18.05], [0.22, 5.3, 18.05], [2.0, 1.38, 18.05], [-1.2, 2.44, 18.07], [-1.53, 5.47, 18.1], [9.45, 3.66, 18.1], [-2.24, 3.86, 18.1], [-2.23, 8.77, 18.06], [6.93, 9.17, 18.06], [8.72, 5.26, 18.08], [7.92, 1.41, 19.49], [1.52, 10.02, 19.48], [10.71, 0.17, 19.48], [8.96, -0.01, 19.51], [2.23, 6.72, 19.5], [6.51, 6.31, 19.54], [4.7, 10.2, 19.52], [1.2, 5.29, 19.48], [1.52, 2.26, 19.48], [3.99, 4.06, 19.48], [2.24, 3.87, 19.5], [-4.5, 10.59, 19.54], [-0.23, 10.21, 19.52], [4.7, 2.45, 19.5], [7.91, 9.16, 19.5], [8.25, 6.14, 19.5], [-2.74, 7.95, 19.5], [-4.48, 7.75, 19.52], [8.96, 2.83, 19.54], [-0.23, 2.44, 19.5], [-2.01, 6.35, 19.54], [-4.47, 10.9, 3.78], [0.89, 1.55, 3.76], [-0.46, 3.86, 3.83], [-1.76, 6.21, 3.77], [-3.08, 8.55, 3.72], [-1.76, 10.89, 3.8], [3.64, 1.57, 3.82], [2.24, 3.89, 3.88], [0.89, 6.24, 3.76], [-0.43, 8.55, 3.78], [0.89, 10.89, 3.79], [6.29, 1.56, 3.69], [4.95, 3.9, 3.77], [3.56, 6.26, 3.82], [2.25, 8.58, 3.69], [3.59, 10.89, 3.79], [8.96, 1.59, 3.79], [7.6, 3.9, 3.8], [6.24, 6.21, 3.78], [4.89, 8.58, 3.76], [6.29, 10.89, 3.79], [11.62, 1.57, 3.68], [10.3, 3.87, 3.79], [8.93, 6.19, 3.73], [7.6, 8.6, 3.72], [-3.12, 10.11, 5.95], [2.23, 0.82, 5.95], [0.88, 3.13, 6.02], [-0.42, 5.46, 5.95], [-1.74, 7.81, 5.89], [-0.44, 10.13, 5.97], [4.96, 0.82, 5.98], [3.6, 3.11, 6.01], [2.26, 5.48, 6.01], [0.92, 7.8, 5.97], [2.23, 10.12, 5.95], [7.63, 0.83, 5.95], [6.28, 3.12, 6.0], [4.93, 5.44, 5.96], [3.56, 7.81, 5.98], [4.92, 10.12, 5.96], [10.31, 0.8, 5.95], [8.97, 3.14, 5.97], [7.6, 5.46, 5.94], [6.24, 7.82, 5.89], [-5.81, 10.12, 5.95], [12.98, 0.81, 5.96], [11.65, 3.1, 5.99], [10.31, 5.44, 5.9], [-4.47, 7.79, 5.8], [-1.78, 9.41, 8.15], [3.58, 0.07, 8.09], [2.24, 2.36, 8.17], [0.91, 4.7, 8.17], [-0.41, 7.04, 8.13], [0.86, 9.38, 8.18], [6.29, 0.1, 8.16], [4.93, 2.38, 8.29], [3.6, 4.68, 8.16], [2.23, 7.01, 8.26], [3.54, 9.34, 8.15], [8.96, 0.06, 8.13], [7.67, 2.43, 8.21], [6.28, 4.66, 8.18], [4.91, 6.99, 8.1], [6.22, 9.34, 8.14], [4.93, 11.65, 8.14], [10.33, 2.37, 8.16], [9.0, 4.72, 8.2], [7.53, 7.04, 7.97], [-4.46, 9.34, 8.07], [0.88, 0.04, 8.11], [-0.42, 2.36, 8.27], [-1.73, 4.69, 8.12], [-3.01, 7.02, 7.92], [-0.47, 8.66, 10.39], [-1.82, 11.09, 10.3], [3.56, 1.75, 10.54], [2.26, 3.92, 10.3], [0.79, 6.27, 10.53], [2.13, 8.68, 10.36], [0.89, 10.99, 10.33], [6.43, 1.74, 10.41], [4.97, 4.02, 10.5], [3.44, 6.17, 10.47], [4.82, 8.48, 10.3], [3.56, 10.89, 10.31], [9.02, 1.66, 10.41], [7.73, 4.08, 10.58], [6.37, 6.28, 10.23], [7.54, 8.62, 10.49], [6.24, 10.87, 10.33], [11.65, 1.46, 10.35], [10.49, 3.9, 10.3], [9.04, 6.63, 11.56], [-3.1, 8.68, 10.52], [-4.51, 10.87, 10.17], [0.94, 1.5, 10.53], [-0.27, 3.86, 10.53], [-1.85, 6.33, 10.22], [-4.42, 6.97, 9.52]]}, "run_times": ["search for forms and paths on the learned potential PET-MAD, 33 runs (107 to 294 atoms): 2 to 6,772 s each on 8 vCPUs (AMD EPYC, AMD EPYC 9755, Intel Xeon).", "search for forms and paths on the learned potential PET-MAD, 3 runs (292 to 294 atoms): 35 to 18,038 s each on 16 vCPUs (AMD EPYC, AMD EPYC 9755, Intel Xeon).", "r²SCAN relaxations of forms, paths and saddles in the DFT code, 74 runs (292 to 294 atoms): 344 to 9,413 s each on 16 vCPUs (AMD EPYC, AMD EPYC 9755, Intel Xeon, Intel Xeon 6975P-C, Intel Xeon Platinum 8488C).", "r²SCAN single point, with a search for lower electronic states, in the DFT code, 21 runs (107 to 294 atoms): 36 to 132 s each on one H100.", "PBEsol stresses of the perfect crystal, for its lattice, in the DFT code (1 atoms): 6 s on 16 vCPUs (AMD EPYC).", "PBEsol single point, with a search for lower electronic states, in the DFT code, 10 runs (107 to 294 atoms): 23 to 58 s each on one H100.", "RPBE stresses of the perfect crystal, for its lattice, in the DFT code (1 atoms): 5 s on 16 vCPUs (AMD EPYC).", "RPBE single point, with a search for lower electronic states, in the DFT code, 10 runs (107 to 294 atoms): 24 to 60 s each on one H100.", "force constants on the learned potential PET-MAD, from which DFT's optimiser starts (294 atoms): 150 s on 8 vCPUs (AMD EPYC 9755).", "r²SCAN relaxations of forms, paths and saddles in the DFT code (294 atoms): 20 s on one H100.", "r²SCAN single point, with a search for lower electronic states, in the DFT code (293 atoms): 112 s on one H200.", "PBEsol single point, with a search for lower electronic states, in the DFT code, 2 runs (108 to 293 atoms): 21 to 47 s each on one H200.", "RPBE single point, with a search for lower electronic states, in the DFT code, 2 runs (108 to 293 atoms): 22 to 56 s each on one H200.", "r²SCAN relaxations of forms, paths and saddles in the DFT code, 18 runs (107 to 109 atoms): 94 to 2,979 s each on 8 vCPUs (AMD EPYC, Intel Xeon).", "r²SCAN single point, with a search for lower electronic states, in the DFT code, 2 runs (108 to 109 atoms): 360 to 570 s each on 16 vCPUs (AMD EPYC, Intel Xeon).", "PBEsol single point, with a search for lower electronic states, in the DFT code, 2 runs (108 to 109 atoms): 244 to 391 s each on 16 vCPUs (Intel Xeon).", "RPBE single point, with a search for lower electronic states, in the DFT code, 2 runs (108 to 109 atoms): 370 to 612 s each on 16 vCPUs (AMD EPYC, Intel Xeon)."]}